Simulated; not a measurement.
{"formula": "Fe7Ge4", "space_group": "P-6m2", "property": "magnetocrystalline anisotropy and orbital moments", "method": {"name": "r²SCAN with spin–orbit coupling, in the projected form, by second variation, summed by tetrahedra", "program": "dft", "known_error": "On 20 ferromagnetic metals in our tests, given their measured structures and orders, it had the measured easy direction for 16 and the anisotropy constant within a factor of two for 10, but another order can reverse its sign. r²SCAN has no unique form for spins that can tilt. On 60 random magnets with small cells, in the DFT code but with smearing, older PAW data and coarser k-meshes, the spin–orbit part in its multicollinear form, which we trust less, differed from the projected form's by a median of 21%, and had the other sign for 6. In the projected form, second variation came within 10% of self-consistent runs for 56 of the 58 of those that had both."}, "notes": ["The anisotropy is for 0 K, and includes the dipolar energy. We haven't tested the orbital moments against measurements.", "An element's sites are numbered as they come in the structure.", "The remaining notes are on the crystal's structure and ground state.", "r²SCAN puts the magnetic metals Cr, Fe and Co too low in energy beside many of their compounds, so one that has been made can seem unstable, most of all where that element is among its competing phases.", "r²SCAN can give a metal moments that are too large, or that the real one lacks, and can choose the wrong order."], "caution": "The crystal's structure or ground state is in some doubt; see the notes after the results.", "structure": {"cell": {"a": 4.08, "c": 10.004}, "sites": [["Fe", "1a", 0, 0, 0], ["Fe", "2h", "1/3", "2/3", 0.1243], ["Fe", "2h", "1/3", "2/3", 0.3719], ["Fe", "2i", "2/3", "1/3", 0.2634], ["Ge", "1e", "2/3", "1/3", 0], ["Ge", "1f", "2/3", "1/3", 0.5], ["Ge", "2g", 0, 0, 0.2519]], "relaxed_in": "r²SCAN", "starting_structure": "a calculated one from the Alexandria database"}, "values": {"anisotropy_constant_MJ_per_m3": -0.28, "anisotropy_energy_meV_per_magnetic_atom": -0.036, "easy_plane_at_right_angles_to": "c", "direction_is_clear_of_the_k_point_error": true, "field_that_turns_it_out_of_the_plane_T": 0.53, "spin_magnetisation_T": 1.32, "orbital_moments_μB": {"spins along c": {"Fe1": 0.064, "Fe2": 0.045, "Fe3": 0.054, "Fe4": 0.057, "Ge1": -0.002, "Ge2": 0.002, "Ge3": -0.002}, "spins along a": {"Fe1": 0.062, "Fe2": 0.055, "Fe3": 0.061, "Fe4": 0.061, "Ge1": -0.002, "Ge2": -0.002, "Ge3": -0.001}}}, "ground_state": {"method": "r²SCAN", "program": "dft", "energy_above_hull_meV_per_atom": 108, "magnetic_order": "ferromagnetic"}, "notes_on_the_results": {"notes": ["Spin–orbit coupling is added to the collinear state by second variation. In r²SCAN the spin moments within atomic spheres are Fe1 2.16, Fe2 2.62, Fe3 2.81, Fe4 2.16, Ge1 −0.08, Ge2 −0.13, Ge3 −0.10 μB.", "The spins lie in the plane at right angles to c. Along c they cost 0.0361 meV per magnetic atom more, so K = −0.281 MJ/m³, to within about 0.063 from the k-points and how they are summed.", "In meV per magnetic atom, the energy along a less that along c is made of −0.047 from spin–orbit coupling in second variation with smearing, −0.004 from removing the smearing and +0.014 from the dipolar fields between the atoms (without a sample's shape). Half the change in each element's spin–orbit energy is Fe −0.048, Ge +0.002. That splits what two elements cause together equally between them, and would add up to the first part if second order were exact.", "Orbital moments are means over a site's atoms, projected on orthogonalised (Löwdin) atomic orbitals, in second variation, and positive where parallel to the atom's spin.", "As a magnet it has no easy axis, and so no magnetic hardness.", "The dipolar part is summed over the spin density of the run without spin–orbit coupling. It leaves out each atom's field on itself, taking an atom to be all the points that lie nearest to it.", "In its projected form, r²SCAN sees the spin density only along the direction that is being tested, so a tilt of the spins away from that direction has no exchange field.", "The finest k-mesh has 8,748 points. The directions' energies are summed on it by tetrahedra, which have no smearing but converge more slowly with the k-mesh. The density, the spin and orbital moments and the elements' shares have a Gaussian smearing of 0.1 eV. The PAW data and the cutoff, of 561 eV, are the defaults of the DFT code.", "The remaining notes are on the crystal's structure and ground state.", "Another structure of this formula, one from the Materials Project in space group P6_3/mmc, lies 15 meV per atom below the crystal."]}, "run_times": {"this_property": ["r²SCAN single point (11 atoms, 324 k-points, spin-polarised): 50 s on 4 vCPUs (Intel Xeon).", "NumPy and SciPy, dipolar sum over the spin density: 7 s on 4 vCPUs (Intel Xeon).", "r²SCAN single point with force-theorem magnetic anisotropy, continued from the converged state, 2 runs (11 atoms, 324 k-points, spin-polarised): 7.0 min (2,592-point k-mesh for the non-self-consistent bands) and 16 min (8,748-point k-mesh for the non-self-consistent bands) on 4 vCPUs (Intel Xeon).", "Together these used 97 vCPU-minutes."]}}